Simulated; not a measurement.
{"formula": "V5FeSi2", "space_group": "P-4m2", "property": "electric field gradients and quadrupole couplings", "method": {"name": "r²SCAN", "program": "dft", "known_error": "In our tests on 74 crystals, none a known magnet or with a U, 83 quadrupole couplings lay typically 10% from the measured ones, but small ones can be far off, and in four salts with nearly degenerate d orbitals Fe's Mössbauer splittings were mostly 1.6 to 3 times too large."}, "notes": ["The gradients are for atoms at rest. Vzz is the tensor's principal value of largest size. A coupling is the size of eQVzz/h, for the isotope's tabulated quadrupole moment Q (Stone, IAEA, INDC(NDS)-0833, 2021). A site's number counts its element's sites in the structure's order.", "The gradients are those of the magnetic state, whose order, uneven filling of the orbitals or slight distortion can give a site a gradient or an asymmetry that the structure's symmetry forbids. Where it makes a site's atoms differ, the largest is given. An NQR line leaves out the hyperfine field of that order, which would split it.", "The remaining notes are on the crystal's structure and ground state.", "r²SCAN can give a metal moments that are too large, or that the real one lacks, and can choose the wrong order."], "caution": "Some of these results are doubtful; see the notes after them.", "values": {"sites": {"V1": {"Vzz_1e21_V_per_m2": 1.78, "asymmetry": 0.0, "Vzz_axis": "along c (towards a neighbouring Fe)", "isotope": "51V", "quadrupole_coupling_size_MHz": 2.24, "highest_NQR_line_MHz": 0.481}, "V2": {"Vzz_1e21_V_per_m2": 2.68, "asymmetry": 0.53, "Vzz_axis": "at 18° to its shortest bond (to V)", "isotope": "51V", "quadrupole_coupling_size_MHz": 3.36, "highest_NQR_line_MHz": 0.7}, "Fe": {"Vzz_1e21_V_per_m2": 1.49, "asymmetry": 0.0}, "Si": {"Vzz_1e21_V_per_m2": -1.12, "asymmetry": 0.99}}}, "structure": {"cell": {"a": 4.609, "c": 4.635}, "sites": [["V", "1a", 0, 0, 0], ["V", "4k", 0.2503, 0.5, 0.2488], ["Fe", "1d", 0, 0, 0.5], ["Si", "2g", 0, 0.5, 0.7523]], "relaxed_in": "r²SCAN", "starting_structure": "a guess, made by putting other elements into another crystal's structure, and relaxing or resizing it with learned potentials"}, "ground_state": {"method": "r²SCAN", "program": "dft", "energy_above_hull_meV_per_atom": 0, "magnetic_order": "antiferromagnetic"}, "notes_on_the_results": {"notes": ["By Löwdin's projections, V1's d orbitals hold 4.05 electrons, and dxy + dx²−y² − (dxz + dyz)/2 − dz² is +0.17, with z along the axis of Vzz; V2's d orbitals hold 4.10 electrons, and dxy + dx²−y² − (dxz + dyz)/2 − dz² is −0.11, with z along the axis of Vzz. These counts move charge from anions to cations, so they compare only between sites with like neighbours, and to about 0.03 electron. A positive imbalance makes Vzz more positive, but uneven p orbitals, which aren't counted, often outweigh it.", "At Fe and Si, a coarser mesh of k-points may change the gradient by up to a quarter, or by 0.04 × 10²¹ V/m² where it is small.", "Where the asymmetry is near 1, Vzz's sign and axis say little."]}, "run_times": {"this_property": ["r²SCAN single point with electric field gradients, 2 runs (16 atoms, spin-polarised): 49 s (486 k-points) and 71 s (968 k-points) on 16 vCPUs (AMD EPYC).", "r²SCAN single point (16 atoms, 486 k-points, spin-polarised): 63 s on 16 vCPUs (AMD EPYC).", "Together these used 49 vCPU-minutes."]}}